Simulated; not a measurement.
{"formula": "ErGa3", "space_group": "Pm-3m", "property": "phonon-limited electrical resistivity", "method": {"name": "Harmonic phonons and their coupling to the electrons by linear response in r²SCAN, without spin–orbit coupling, and then the Boltzmann equation, whose result our own script scales to the converged plasma energy", "program": "our DFT code", "known_error": "In our tests it gave 0.35 to 1.6 times the measured resistivities of 37 compounds, and typically 0.85 times, but no crystal in those tests has 4f moments."}, "notes": ["The mesh of phonons stands for a supercell 13 Å wide. The electrons' smearing of 0.4 eV, with which the phonons were calculated, can hide a weak charge-density wave. For the sums over the Fermi surface, the phonons and their coupling were interpolated onto a much denser mesh.", "The wire is a square one along an edge of the cubic cell, whose walls scatter every electron diffusely. Wires in other directions may differ: in our two tests on cubic metals, they gave up to 7% more in NiAl, and about twice as much in ReO₃.", "The 4f moments of Er, which would scatter the carriers too, are left out.", "In our tests on 20 superconductors, λ in r²SCAN was typically 1.5 times the value inferred from experiment.", "The remaining notes are on the crystal's structure and ground state.", "A real form can lie above another if it is made at high pressure or temperature. DFT can also misrank two forms, as r²SCAN puts rutile above anatase, and hcp Co above bcc.", "Er is calculated as trivalent, with its 4f electrons held in the core, so their moment and levels are left out. Its PAW file is pslibrary's, regenerated with an added f projector that was set by agreement with VASP."], "caution": "Some of these results are doubtful; see the notes after them.", "structure": {"cell": {"a": 4.204}, "sites": [["Er", "1a", 0, 0, 0], ["Ga", "3c", 0, 0.5, 0.5]], "relaxed_in": "r²SCAN", "starting_structure": "a measured one from the Crystallography Open Database"}, "values": {"resistivity_300K_microohm_cm": 15, "resistivity_rise_300K_percent_per_K": 0.35, "resistivity_77K_microohm_cm": 2.8, "resistivity_of_8nm_wire_along_best_of_three_axes_300K_microohm_cm": 27, "current_weighted_mean_free_path_300K_nm": 7.1, "drude_lifetime_300K_fs": 6.2, "electronic_thermal_conductivity_by_wiedemann_franz_300K_W_per_m_K": 51, "plasma_energy_eV": 7.4, "root_mean_square_fermi_speed_1e6_m_per_s": 0.94, "states_of_both_spins_at_fermi_level_per_eV_per_atom": 0.44, "electron_phonon_coupling_lambda": 0.68, "transport_electron_phonon_coupling": 0.68, "phonon_energy_below_which_half_of_the_transport_coupling_lies_meV": 12, "phonon_energy_below_which_half_of_the_resistivity_at_77K_lies_meV": 11}, "ground_state": {"method": "r²SCAN", "program": "our DFT code", "energy_above_hull_meV_per_atom": 16, "magnetic_order_without_4f_moments": "none"}, "notes_on_the_results": {"notes": ["The density of states is averaged over much less than 0.1 eV, and a mean over that range differs from it.", "In μΩ cm, the resistivity is 1207 times the transport coupling, λ_tr, over the square of the plasma energy in eV, times 0.98 for how fully 300 K excites the phonons, and times 0.98 for the rest: the current favours the states that scatter least, and the bands change within kT of the Fermi level. The rise with temperature and the value at 77 K are by Ziman's formula, which at 77 K lay 10 to 80% above the full Boltzmann equation in our tests.", "The mean free path isn't scaled to the converged plasma energy, and its convergence with the mesh for the Fermi surface wasn't checked. With an eighth of the points on the mesh for the Fermi surface, the resistivity comes out 2% higher, and the wire's differs by 2%. The full mesh's density of states is within 3% of the converged one. There were 2 runs, in which the phonons' mesh, the k-points and the Fermi surface's mesh stood for supercells of the following widths. At 13, 38 and 101 Å, the Fermi surface wasn't well resolved, and λ was 0.65. The run at 13, 38 and 135 Å gave this result. The phonons' own mesh wasn't refined. The phonons were calculated directly at none of the wavevectors that would double the primitive cell, so an instability there could be missed.", "The remaining notes are on the crystal's structure and ground state.", "The crystal lies 16 meV per atom above another structure of this formula, one built by analogy with a form of DyGa₃, in space group P6_3/mmc."]}, "run_times": {"this_property": ["Our DFT code, r²SCAN single point (4 atoms, 128 k-points): 2 s on 4 vCPUs (AMD EPYC 9R45).", "Our DFT code, r²SCAN relaxation, 2 runs (4 atoms, 3 steps): 5 s (2,916 k-points) and 8 s (500 k-points) on 4 vCPUs (Intel Xeon).", "Our DFT code, r²SCAN DFPT electron–phonon coupling with its ground state, Boltzmann resistivity and Eliashberg equations, 2 runs (4 atoms, 9×9×9 k-mesh, 3×3×3 q-mesh): 8.9 min (32×32×32 fine k- and q-mesh) and 9.9 min (24×24×24 fine k- and q-mesh) on 16 vCPUs (AMD EPYC).", "Together these used 5.0 vCPU-hours."]}}